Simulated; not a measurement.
{"formula": "CaAgP", "space_group": "P-62m", "property": "surface energy and work function", "of": {"face": "(1 0 -1 0)", "termination": "half a plane of CaAgP, with Ag at 1.53 Å beneath it as cut"}, "method": {"name": "r²SCAN on a slab", "program": "dft", "known_error": "In our r²SCAN tests, work functions were 0.2 eV too low on average and up to 0.7 (37 faces of 16 crystals), and five elements' mean surface energies within 21% of measurement; compounds' are untested."}, "notes": ["The surface stress is rough: in our test on one face of a metal, it went from 0.8 to 1.9 N/m with the mesh and the thickness.", "The cut leaves half of one plane on each side, and a face that ends in a whole plane can have very different values.", "The cut breaks 17.0 Ca–Ag (3.16 to 3.28 Å), 13.6 Ag–P (2.68 to 2.74 Å), 10.2 Ca–P (2.90 to 2.98 Å) and 6.8 Ag–Ag (3.07 Å) bonds per nm², for the two new faces together.", "The slab is bare and stoichiometric. A learned potential (PET-OMat) chose its cut and starting positions, from which r²SCAN relaxed it. A reconstruction may have been missed, and no other thickness was tried."], "caution": "The crystal's structure or ground state is in some doubt; see the notes after the results.", "values": {"surface_energy_J_per_m2": 1.04, "work_function_eV": 3.3, "tensile_surface_stress_averaged_over_directions_N_per_m": 0.1, "outer_atoms_move_out_from_slab_middle_A": {"Ca": -0.07, "Ag": -0.37, "P": 0.01}}, "structure": {"cell": {"a": 7.031, "c": 4.184}, "sites": [["Ca", "3f", 0.4119, 0, 0], ["Ag", "3g", 0.7482, 0, 0.5], ["P", "1a", 0, 0, 0], ["P", "2d", "1/3", "2/3", 0.5]], "relaxed_in": "r²SCAN", "starting_structure": "a measured one from the Crystallography Open Database", "slab": {"atoms": 54, "thickness_A": 18.3, "surface_cell": {"a": 7.03, "b": 8.37, "gamma": 90.0}}}, "ground_state": {"method": "r²SCAN", "program": "dft", "energy_above_hull_meV_per_atom": 0, "magnetic_order": "none"}, "notes_on_the_results": {"notes": ["Another cut of this face gives 1.1 J/m², as the mean of its two sides.", "The remaining notes are on the crystal's structure and ground state.", "The ground state's bands, in r²SCAN, touch or overlap only slightly, and that functional can close a real gap."]}, "run_times": {"this_property": ["The learned potential PET-OMat, first guess at the structure, which DFT may not use (9 atoms): 9 s on 4 vCPUs (AMD EPYC).", "The learned potential PET-OMat, screening and relaxations of candidate slabs, 3 runs (at most 128 atoms): from 57 s (1 face) to 4.8 min (11 faces) on 16 vCPUs (AMD EPYC), summing to 6.9 min.", "r²SCAN relaxation in a fixed cell, 5 runs (cell with vacuum): from 37 s (27 atoms, 27 k-points, 5 steps) to 2.8 min (54 atoms, 15 k-points, 7 steps) on 16 vCPUs, summing to 7.3 min.", "r²SCAN single point, 7 runs: from 74 s (27 atoms, 65 k-points, cell with vacuum) to 3.4 min (54 atoms, 56 k-points, cell with vacuum) on 16 vCPUs (Intel Xeon), summing to 13 min.", "r²SCAN single point, 3 runs (9 atoms): from 2.8 min (1,144 k-points) to 2.9 min (1,235 k-points) on 4 vCPUs (Intel Xeon), summing to 8.5 min.", "r²SCAN single point with band energies (36 atoms, 49 k-points, bands at 13 k-points, cell with vacuum): 3.0 min on 16 vCPUs (Intel Xeon).", "Together these used 8.6 vCPU-hours.", "These runs were for 5 cuts of its faces together."]}}